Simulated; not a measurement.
{"formula": "SrMoO4", "space_group": "C2/m", "property": "electric field gradients and quadrupole couplings", "method": {"name": "r²SCAN", "program": "dft", "known_error": "In our tests on 74 crystals, 83 quadrupole couplings of various elements lay typically 10% from the measured ones, and within 25% four times in five, though small ones can be far off."}, "notes": ["The gradients are for atoms at rest. Vzz is the tensor's principal value of largest size. A coupling is the size of eQVzz/h, for the isotope's tabulated quadrupole moment Q (Stone, IAEA, INDC(NDS)-0833, 2021). A site's number counts its element's sites in the structure's order.", "The remaining notes are on the crystal's structure and ground state.", "In a wide-gap oxide of Ti, V, Nb, Ta, Mo or W, the gap in r²SCAN is typically 0 to 15% below the measured edge of absorption, by our tests."], "caution": "Some of these results are doubtful; see the notes after them.", "values": {"sites": {"Sr1": {"Vzz_1e21_V_per_m2": 6.65, "asymmetry": 0.04, "isotope": "87Sr", "quadrupole_coupling_size_MHz": 49.1, "highest_NQR_line_MHz": 8.18}, "Sr2": {"Vzz_1e21_V_per_m2": -4.22, "asymmetry": 0.0, "isotope": "87Sr", "quadrupole_coupling_size_MHz": 31.1, "highest_NQR_line_MHz": 5.19}, "Mo1": {"Vzz_1e21_V_per_m2": -4.07, "asymmetry": 0.67, "isotope": "95Mo", "quadrupole_coupling_size_MHz": 2.17, "highest_NQR_line_MHz": 0.605}, "Mo2": {"Vzz_1e21_V_per_m2": 2.82, "asymmetry": 0.21, "isotope": "95Mo", "quadrupole_coupling_size_MHz": 1.5, "highest_NQR_line_MHz": 0.446}, "O1": {"Vzz_1e21_V_per_m2": 2.4, "asymmetry": 0.08, "Vzz_axis": "towards a neighbouring Mo", "isotope": "17O", "quadrupole_coupling_size_MHz": 1.49, "highest_NQR_line_MHz": 0.446}, "O2": {"Vzz_1e21_V_per_m2": 1.67, "asymmetry": 0.99, "isotope": "17O", "quadrupole_coupling_size_MHz": 1.03, "highest_NQR_line_MHz": 0.274}, "O3": {"Vzz_1e21_V_per_m2": 2.41, "asymmetry": 0.23, "Vzz_axis": "towards a neighbouring Mo", "isotope": "17O", "quadrupole_coupling_size_MHz": 1.49, "highest_NQR_line_MHz": 0.442}, "O4": {"Vzz_1e21_V_per_m2": 1.54, "asymmetry": 0.56, "Vzz_axis": "towards a neighbouring Mo", "isotope": "17O", "quadrupole_coupling_size_MHz": 0.95, "highest_NQR_line_MHz": 0.271}, "O5": {"Vzz_1e21_V_per_m2": -1.83, "asymmetry": 0.82, "Vzz_axis": "at 87° to its shortest bond (to Mo)", "isotope": "17O", "quadrupole_coupling_size_MHz": 1.13, "highest_NQR_line_MHz": 0.309}}}, "structure": {"cell": {"a": 11.4, "b": 10.529, "c": 7.698, "beta": 99.73}, "sites": [["Sr", "4g", 0, 0.1948, 0], ["Sr", "4i", 0.2219, 0, 0.3614], ["Mo", "4h", 0, 0.2468, 0.5], ["Mo", "4i", 0.266, 0, 0.8927], ["O", "4i", 0.146, 0, 0.0224], ["O", "4i", 0.2045, 0, 0.6688], ["O", "8j", 0.0502, 0.1551, 0.3308], ["O", "8j", 0.1171, 0.3418, 0.6035], ["O", "8j", 0.1485, 0.3631, 0.055]], "relaxed_in": "r²SCAN", "starting_structure": "a guess, made by putting other elements into another crystal's structure, and relaxing or resizing it with learned potentials"}, "ground_state": {"method": "r²SCAN", "program": "dft", "energy_above_hull_meV_per_atom": 100, "magnetic_order": "none"}, "notes_on_the_results": {"notes": ["By Löwdin's projections, O1's p orbital along the axis of Vzz holds 1.57 electrons, and the two across it 1.68 each on average; O3's p orbital along the axis of Vzz holds 1.55 electrons, and the two across it 1.66 each on average; O5's p orbital along the axis of Vzz holds 1.65 electrons, and the two across it 1.58 each on average. These counts move charge from anions to cations, so they compare only between sites with like neighbours, and to about 0.03 electron. In our tests an imbalance of under 0.2 electron followed the gradient poorly.", "Where the asymmetry is near 1, Vzz's sign and axis say little.", "The remaining notes are on the crystal's structure and ground state.", "The crystal lies 100 meV per atom above another structure of this formula, one from the Materials Project in space group I4_1/a."]}, "run_times": {"this_property": ["r²SCAN single point with electric field gradients (24 atoms, 80 k-points): 11 s on 16 vCPUs (AMD EPYC).", "r²SCAN single point (24 atoms, 80 k-points): 17 s on 16 vCPUs (AMD EPYC).", "Together these used 7.5 vCPU-minutes."]}}